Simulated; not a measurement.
{"formula": "NaBr", "space_group": "Fm-3m", "property": "the optical frequencies, with the atoms that move in each", "method": {"name": "lattice dynamics at Γ, starting from the crystal as relaxed in revTPSS", "program": "VASP 6.6.1", "run_in": "revTPSS", "as_run": ["VASP calculated the vibrations at Γ from displacements in revTPSS, for the relaxed crystal."], "in_general": "The harmonic frequencies at the zone centre of the primitive cell are calculated in the ground state's own method and magnetic order, for a metal or an insulator. They leave out the longitudinal shift, anharmonicity and the rest of the zone, so they can't show that a crystal is stable. Against 15 or more crystals' measurements, r²SCAN's and HSE06's highest frequency was typically 2 or 3% off, more if soft. Our DFT code gives the force constants, or VASP the forces on displaced atoms, from which our own scripts take them. The scripts impose the crystal's symmetry and the acoustic sum rule, and find the modes."}, "notes": ["VASP calculated the vibrations at Γ from displacements in revTPSS, for the relaxed crystal."], "values": {"lowest_optical_vibration_at_Γ_in_cm⁻¹": 133, "highest_vibration_at_Γ_without_the_longitudinal_shift_in_cm⁻¹": 133}, "structure": {"cell": {"a": 5.996}, "sites": [["Na", "4a", 0, 0, 0], ["Br", "4b", 0.5, 0.5, 0.5]], "relaxed_in": "revTPSS", "starting_structure": "a measured one from the Crystallography Open Database"}, "notes_on_the_results": {"notes": ["Optical vibrations at Γ in cm⁻¹: 133 (×3). Its kinetic energy is 78% Na and 22% Br. In a polar crystal these are the transverse frequencies.", "Each element's frequency in cm⁻¹, if one of its atoms moved in every primitive cell, all in step, with the other atoms held, as a root mean square over sites and directions: Na 117 and Br 63. The root mean square of all the frequencies at Γ, with the three acoustic ones as zero, is 94 cm⁻¹."]}, "run_times": {"this_calculation": ["VASP, revTPSS forces in one displaced cell for Γ phonons, 2 runs (2 atoms, 6×6×6 k-mesh): 23 to 44 s each on 16 vCPUs (AMD EPYC)."]}}